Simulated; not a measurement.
{"formula": "WO3", "space_group": "P2_1/c", "property": "point defect", "of": {"defect": "N on O's site", "site": ["O", "4e", 0.2238, 0.0355, 0.5055]}, "method": {"name": "r²SCAN supercell at one k-point, searched from several starting structures in PBEsol, corrected for its size, and set against HSE06's band edges", "program": "VASP 6.6.1, with our DFT code for the band edges and the permittivity, and pydefect 0.10.1 for the correction", "known_error": "Twenty-four acceptors' levels were 0.26 eV from measured ones on average, and mostly too deep; formation energies were 0.5 eV off for Schottky and Frenkel pairs, nearly all in halides, and a like calculation of neutral oxygen vacancies was 0.8 eV off."}, "notes": ["The band edges are HSE06's, by our DFT code, 2.9 eV apart. Aligned by the mean electrostatic potential, HSE06's valence-band top lies 0.67 eV below r²SCAN's, and its conduction-band bottom 0.30 eV above r²SCAN's, whose gap is 1.93 eV with the supercell's settings. These values leave out spin–orbit coupling, which narrows the ground state's gap by 0.08 eV. Unless it is said below, a deep level stays put while those edges move, so its depth changes by that edge's shift.", "Only the nearest neighbours are listed, so longer bonds may be left out. An element's sites are numbered in the order in which the structure lists them.", "The remaining notes are on the crystal's structure and ground state.", "The gap in r²SCAN is typically 20 to 30% too narrow, by our tests."], "caution": "Some of these results are doubtful; see the notes after them.", "structure": {"cell": {"a": 7.341, "b": 7.554, "c": 10.603, "beta": 133.12}, "sites": [["W", "4e", 0.0331, 0.0301, 0.2807], ["W", "4e", 0.4688, 0.5255, 0.7168], ["O", "4e", 0.0229, 0.2406, 0.7353], ["O", "4e", 0.2134, 0.0106, 0.9951], ["O", "4e", 0.2238, 0.0355, 0.5055], ["O", "4e", 0.2787, 0.5339, 0.2787], ["O", "4e", 0.2801, 0.5336, 0.7807], ["O", "4e", 0.5026, 0.7405, 0.2206]], "relaxed_in": "r²SCAN", "starting_structure": "a measured one from the Crystallography Open Database"}, "values": {"stable_charges": null, "transition_levels": null, "formation_energy_with_fermi_level_at_valence_band_top_eV": null, "formation_energy_with_fermi_level_in_mid_gap_eV": null}, "ground_state": {"method": "r²SCAN", "program": "our DFT code", "energy_above_hull_meV_per_atom": 0, "magnetic_order": "none"}, "notes_on_the_results": {"notes": ["Charges from +3 to −1 were calculated, in a supercell of 64 atoms whose images lie 10.5 Å apart. There, at one mean-value k-point, away from Γ, VASP relaxed 104 defect structures with PBEsol, and then, with r²SCAN, the best at each charge that the defect held. A relaxation stops, often at its first step in the second functional, once it is predicted to gain under 4 meV more in the first or 8 meV in the second, and that gain is counted. One that runs out of steps may have up to 50 meV left. The size correction (after Kumagai and Oba) uses a static permittivity of 11 to over 200 by axis. Each of three sites of O had its own search through the charges. The numbers here are for the site O3, on which the defect costs least in PBEsol at a charge of −1. Of the six sites that O has, only three were calculated.", "The defect's levels aren't settled, since at a charge of +3 the whole cell rearranged. Started from the same rearrangement, the perfect supercell gains nothing that matters in PBEsol, so the rearrangement is the defect's own, and reaches too far for this cell.", "The study goes on without counting those runs of the defect, so none of the numbers below is settled. That leaves no calculated state at a charge of +3, though one there may be stable. It may lie far lower, so any formation energy below may be far too high, and any charge beyond those that were calculated is a guess. As the Fermi level rises through the gap, the defect's charge goes from +2 to −1. (+2/−1) lies 1.75 eV above the valence-band top and 1.16 eV below the conduction-band bottom. It takes more than one electron at once (negative U), and there the charge +1 lies 0.47 eV higher and 0 lies 0.32 eV higher. A missing state could only deepen the acceptor level.", "At a charge of −1, it has 2 W at 1.73 to 2.09 Å, where O had 2 W at 1.76 to 2.16 Å. At a charge of +2, with one unpaired electron and 81% of the atoms' spin on one N and one O, it has 1 O at 1.32 Å, where O had 1 W at 1.76 Å, and lies 0.4 Å off the site, and one O atom has moved 1.3 Å towards the defect's site.", "Formation energy, not settled: 2.66 eV with the Fermi level in mid-gap (−0.25 eV at the valence-band top and 2.09 eV at the conduction-band bottom), under the conditions of growth that favour the defect most, with chemical potentials, counted from the elements at 0 K, of −1.03 eV for N and −2.29 eV for O, in equilibrium with N₂ gas at 1000 K and 1 bar and solid W₉O₂₆ (structure by analogy). Where the energy is below zero, the defect would form until it had moved the Fermi level.", "At a charge of 0 the defect can capture an electron from the conduction-band bottom, which frees 1.48 eV. Its luminescence isn't settled, since its levels aren't, so these numbers are only for information. The atoms then move, by 2.4 amu^½ Å in mass-weighted distance, and give 1.01 eV to phonons, so the emission peaks at 0.46 eV. Of that relaxation, 0.34 eV is the correction for the cell's size, mostly for the ions' polarisation beyond it. The motion and its forces are only those within the cell. By the forces that set off that motion, the phonons' mean energy is 75 meV, and so the Huang–Rhys factor is 14. That makes the band 0.65 eV wide at half its height in the cold, and 0.68 eV at 300 K. The two states' parabolas cross 0.05 eV up, which is the classical barrier to capture without light. Any error in HSE06's gap passes into these energies. This capture is at the level (0/−1), 1.43 eV above the valence-band top and 1.48 eV below the conduction-band bottom. That isn't among the levels above, since the state at a charge of 0 misses being stable by 0.32 eV where it comes nearest. In that state, with one unpaired electron and 50% of the atoms' spin on one N, it has 2 W at 1.83 to 2.14 Å, where O had 2 W at 1.76 to 2.16 Å.", "The levels on the other sites are only for information, and are from r²SCAN's energies, counted from HSE06's valence-band top. On O1 it costs 0.69 eV less in mid-gap, and has (+3/−1) at 1.86 eV. On O5 it costs 0.29 eV less in mid-gap, and has (+3/+2) at 1.50 eV; (+2/−1) at 1.88 eV.", "These further numbers aren't settled. A state at a charge of +3 isn't counted, since the whole cell rearranged. If it is counted, then by r²SCAN's own states, at +3, +2, +1, 0 and −1, (+3/−1) lies 1.03 eV below the conduction-band bottom. The formation energy in mid-gap is then 1.86 eV, under the conditions of growth that favour the defect most."]}, "run_times": {"this_property": ["Our DFT code, HSE06 single point with band energies (32 atoms, 3×3×3 k-mesh, bands at 6 k-points): 4.5 min on 16 vCPUs (AMD EPYC).", "Our DFT code, r²SCAN single point with band energies (32 atoms, 54 k-points, bands at 4 k-points): 7 s on 16 vCPUs (AMD EPYC).", "Our DFT code, r²SCAN DFPT Γ-point phonons, permittivity and Born charges with their ground state (32 atoms, 36 k-points, 36-point k-mesh for the density and further k-points of its own for the field's response): 10 s on one H100 GPU.", "Our DFT code, r²SCAN DFPT Γ-point phonons with their ground state (32 atoms, 128 k-points): 2.9 min on 16 vCPUs (AMD EPYC).", "pydefect, finite-size charge corrections, 106 runs: 2 to 3 s each on 4 vCPUs, summing to 4.7 min.", "Its runs, timed or not, include those on the perfect crystal, and any on an element, but not those behind its hull of competing phases."]}}